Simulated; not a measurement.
{"formula": "Cu2CdSnSe2S2", "space_group": "C2", "property": "phonon spectrum", "method": {"name": "harmonic phonons by finite displacements in r²SCAN", "program": "The DFT code for the forces and phonopy 4.13 for the dynamical matrices, with our own scripts for the force constants, their interpolation and the sums", "known_error": "In our tests of r²SCAN on insulators without moments, the highest optical frequency at Γ, without any longitudinal shift, was typically 1.3% from the measured one (91 crystals) and the entropy at 298 K 1.2% (62), with nine in ten within about 6 and 4%, but one soft polar mode was 30% too low. Those tests had phonopy's usual interpolation, and not this one, which hasn't been tested against measurement. It's least sure for the softest sound waves, which it can make too stiff or too soft, and so for the displacements, above all in layers, chains or molecules."}, "notes": ["The force constants are from frozen waves at 6 distinct wavevectors, on a superlattice that is at least 11 Å across.", "The sums over the modes are given whether or not the crystal survives to each temperature, and leave out anharmonicity and thermal expansion.", "An instability between the calculated wavevectors could be missed, as could a weak one to a uniform strain.", "The Debye temperature is that of a Debye spectrum with the same mean frequency, and can lie far from the usual one, which rests on the sound waves.", "Wavevectors q are in the reciprocal axes of the conventional cell.", "The values leave out spin–orbit coupling.", "The remaining notes are on the crystal's structure and ground state.", "r²SCAN puts Cu's and Ag's filled d levels too high, so such a compound's gap is typically 0.6 to 1.1 eV too narrow, and can close."], "caution": "Some of these results are doubtful; see the notes after them.", "values": {"has_imaginary_modes": false, "highest_frequency_cm-1": 331, "optical_frequencies_at_gamma_cm-1": [54, 54, 69, 70, 86, 86, 122, 137, 148, 161, 165, 177, 183, 205, 228, 256, 265, 268, 274, 309, 325], "frequencies_at_zone_boundary_cm-1": {"q = (1/2, 1/2, 1/2)": [42, 46, 47, 51, 51, 57, 74, 78, 118, 122, 135, 139, 165, 167, 176, 178, 206, 230, 262, 265, 270, 274, 309, 328], "q = (1, 0, 0)": [43, 45, 52, 54, 60, 63, 74, 74, 103, 108, 143, 143, 161, 170, 174, 181, 203, 232, 265, 266, 270, 270, 311, 331], "q = (1, 0, 1/2)": [47, 49, 60, 66, 67, 72, 78, 81, 112, 112, 120, 140, 164, 167, 178, 178, 202, 231, 262, 264, 272, 276, 317, 329], "q = (1/2, 1/2, 0)": [47, 51, 61, 63, 64, 73, 79, 83, 110, 111, 123, 139, 164, 170, 175, 179, 205, 229, 263, 266, 270, 274, 317, 328], "q = (0, 0, 1/2)": [49, 49, 60, 62, 67, 73, 80, 84, 108, 109, 124, 139, 160, 174, 176, 182, 203, 228, 263, 268, 272, 276, 313, 327]}, "dispersion_cm-1": {"(ζ, 0, 0)": {"ζ = 0": [0, 0, 0, 54, 54, 69, 70, 86, 86, 122, 137, 148, 161, 165, 177, 183, 205, 227, 256, 265, 268, 274, 309, 325], "ζ = 1/4*": [17, 17, 30, 54, 54, 68, 69, 84, 85, 123, 138, 148, 161, 166, 176, 182, 205, 229, 257, 265, 268, 274, 310, 325], "ζ = 1/2*": [31, 31, 53, 54, 58, 65, 67, 80, 82, 123, 140, 147, 161, 169, 174, 182, 204, 231, 260, 266, 268, 274, 310, 328], "ζ = 3/4*": [40, 41, 53, 54, 61, 63, 74, 76, 88, 118, 142, 145, 161, 170, 173, 181, 203, 232, 263, 267, 269, 272, 311, 330], "ζ = 1": [43, 45, 52, 54, 60, 63, 74, 74, 103, 108, 143, 143, 161, 170, 174, 181, 203, 232, 265, 266, 270, 270, 311, 331]}, "(0, ζ, 0)": {"ζ = 0": [0, 0, 0, 54, 54, 69, 70, 86, 86, 122, 137, 148, 161, 165, 177, 183, 205, 227, 256, 265, 268, 274, 309, 325], "ζ = 1/4*": [32, 36, 55, 55, 59, 70, 72, 84, 85, 121, 132, 145, 166, 167, 176, 181, 205, 228, 259, 267, 268, 274, 312, 325], "ζ = 1/2*": [47, 54, 58, 59, 70, 75, 79, 80, 104, 117, 123, 138, 166, 167, 175, 180, 205, 229, 263, 267, 269, 274, 317, 327], "ζ = 3/4*": [46, 54, 57, 59, 62, 67, 75, 76, 106, 112, 134, 140, 163, 167, 175, 181, 205, 231, 265, 266, 270, 272, 315, 329], "ζ = 1": [43, 45, 52, 54, 60, 63, 74, 74, 103, 108, 143, 143, 161, 170, 174, 181, 203, 232, 265, 266, 270, 270, 311, 331]}, "(0, 0, ζ)": {"ζ = 0": [0, 0, 0, 54, 54, 69, 70, 86, 86, 122, 137, 148, 161, 165, 177, 183, 205, 227, 256, 265, 268, 274, 309, 325], "ζ = 1/8*": [17, 21, 33, 55, 56, 67, 72, 84, 87, 122, 136, 147, 161, 167, 177, 182, 204, 230, 257, 265, 269, 274, 310, 325], "ζ = 1/4*": [31, 38, 55, 60, 64, 66, 73, 81, 87, 122, 133, 144, 161, 170, 178, 182, 202, 231, 260, 267, 269, 274, 311, 325], "ζ = 3/8*": [42, 52, 54, 63, 68, 73, 79, 85, 91, 119, 127, 140, 160, 173, 177, 182, 203, 229, 262, 269, 271, 275, 313, 326], "ζ = 1/2": [49, 49, 60, 62, 67, 73, 80, 84, 108, 109, 124, 139, 160, 174, 176, 182, 203, 228, 263, 268, 272, 276, 313, 327]}}, "density_of_states": {"bin_width_cm-1": 20, "percent_of_modes": [0, 2, 15, 14, 4, 5, 8, 3, 14, 2, 4, 4, 1, 16, 0, 4, 4]}, "mean_frequency_cm-1": 159, "mean_frequency_by_element_cm-1": {"Cu": 110, "Cd": 97, "Sn": 139, "Se": 151, "S": 257}, "debye_temperature_of_the_mean_frequency_K": 305, "widest_gap_cm-1": 33, "branch_groups": [{"branches": 12, "range_cm-1": [0, 148], "kinetic_energy_percent": {"Cu": 41, "Cd": 20, "Sn": 17, "Se": 16}}, {"branches": 4, "range_cm-1": [160, 183], "kinetic_energy_percent": {"Se": 69, "Cu": 17, "Cd": 12}}, {"branches": 1, "range_cm-1": [202, 206], "kinetic_energy_percent": {"Se": 71, "Sn": 19}}, {"branches": 1, "range_cm-1": [227, 232], "kinetic_energy_percent": {"Se": 53, "Sn": 41}}, {"branches": 4, "range_cm-1": [256, 276], "kinetic_energy_percent": {"S": 85}}, {"branches": 1, "range_cm-1": [309, 318], "kinetic_energy_percent": {"S": 87, "Sn": 11}}, {"branches": 1, "range_cm-1": [325, 331], "kinetic_energy_percent": {"S": 82, "Sn": 17}}], "zero_point_energy_meV_per_atom": 29.5, "vibrational_free_energy_meV_per_atom": {"50 K": 29, "100 K": 23, "200 K": 1, "298 K": -33, "600 K": -178, "1000 K": -430}, "vibrational_entropy_J_per_K_mol_atoms": {"50 K": 5.8, "100 K": 14.6, "200 K": 28.0, "298 K": 37.1, "600 K": 54.0, "1000 K": 66.6}, "isochoric_heat_capacity_J_per_K_mol_atoms": {"50 K": 9.1, "100 K": 16.4, "200 K": 21.9, "298 K": 23.4, "600 K": 24.6, "1000 K": 24.8}, "isochoric_specific_heat_at_298_K_J_per_g_K": 0.323, "mean_on_site_force_constant_N_per_m": {"Cu": 56, "Cd": 87, "Sn": 187, "Se": 123, "S": 135}, "rms_displacement_along_one_axis_at_298_K_Å": {"Cu": 0.139, "Cd": 0.127, "Sn": 0.099, "Se": 0.106, "S": 0.106}, "rms_displacement_along_one_axis_at_0_K_Å": {"Cu": 0.056, "Cd": 0.046, "Sn": 0.039, "Se": 0.044, "S": 0.052}, "rms_displacement_by_axis_at_298_K_Å": {"Cu": {"a": 0.14, "b": 0.137, "c": 0.137}, "Cd": {"a": 0.13, "b": 0.125, "c": 0.125}, "Sn": {"a": 0.097, "b": 0.101, "c": 0.101}, "Se": {"a": 0.107, "b": 0.108, "c": 0.106}, "S": {"a": 0.102, "b": 0.106, "c": 0.107}}}, "structure": {"cell": {"a": 12.514, "b": 5.706, "c": 5.722, "beta": 116.73}, "sites": [["Cu", "4c", 0.2497, 0, 0.7203], ["Cd", "2a", 0, 0.992, 0], ["Sn", "2b", 0, 0.5105, 0.5], ["Se", "4c", 0.143, 0.2598, 0.8858], ["S", "4c", 0.1374, 0.7453, 0.3945]], "relaxed_in": "r²SCAN", "starting_structure": "a calculated one from the Open Quantum Materials Database"}, "ground_state": {"method": "r²SCAN", "program": "dft", "energy_above_hull_meV_per_atom": 16, "magnetic_order": "none"}, "notes_on_the_results": {"notes": ["For the interpolation, each force constant is shared among its pair's periodic images, with weights that fall as the seventh power of their distance, and the shares are then adjusted to meet Born and Huang's conditions of rotational invariance and zero stress. That leaves the modes at the superlattice's own wavevectors as they were calculated.", "With so small a gap the electrons are smeared by 0.15 eV, as a metal's are, which can put some of them across it.", "The band gap in r²SCAN is too small for Born charges, so the LO–TO splitting is left out near Γ, and the top of each band of modes may be too low. So may the highest frequency, and any gap between the bands may be too wide or not be real.", "The zone's boundary is listed only where a wave doubles the cell. The softest mode there has 44% of its kinetic energy on Cd, 24% on Sn and 22% on Se. Cd moves furthest.", "The dispersion's lines are in the reciprocal axes of the conventional cell, and run from Γ up to the wave that doubles the primitive cell. A point with * is interpolated, which is least sure for the lowest branches, and can make a real mode imaginary, or an imaginary one real. Without the LO–TO splitting, its longitudinal modes may be too low at ζ = 0, and any interpolated point is less sure."]}, "run_times": {"this_property": ["r²SCAN single point, 114 runs: from 23 s (8 atoms, 576 k-points) to 73 s (16 atoms, 288 k-points) on 16 vCPUs (AMD EPYC), summing to 1.7 h.", "phonopy, phonon spectrum and thermal properties from given force constants (8 atoms): 2 s on 4 vCPUs (AMD EPYC).", "phonopy, phonon spectrum and thermal properties from given force constants (8 atoms): 2 s on 1 vCPU (Intel Xeon).", "phonopy, phonon density of states from given force constants (8 atoms): 1 s on 1 vCPU (Intel Xeon).", "phonopy, phonon dispersion from given force constants (8 atoms): 1 s on 1 vCPU (Intel Xeon).", "Together these used 27 vCPU-hours."]}}